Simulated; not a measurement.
{"fragment": "Si2H6", "formula": "Si2H6", "covered_by": "PF3*, 7 in the cell, or 4.4 a nm²", "face": "PtSi(011)", "about": "Part of a network of reactions for the thermal atomic layer deposition of PtSi on itself. The slab was cut from the crystal at rev-vdW-DF2's lattice (a = 5.657, b = 3.626, c = 5.967 Å), and is 8.2 Å thick, with its lowest 50% of atoms held and Si outermost. In rev-vdW-DF2 it had the lowest surface energy of 37 endings of 9 low-index faces that aren't polar, each in its smallest cell, at chemical potentials midway between those of the film's equilibria with its two neighbouring solids. In rev-vdW-DF2's tests of this slab with Cl, CO and an adatom, a finer k-mesh than the energies' moved an energy of adsorption by up to 0.02 eV (1.4%), and more held layers by 0.11 eV (9.7%), where the percentages are of those energies' mean size.", "method": "Plane-wave PAW DFT in our DFT code. rev-vdW-DF2 made the structures and vibrations, from starts that learned potentials proposed, and r²SCAN+rVV10, optB88-vdW and RPBE are single points on those structures. optB88-vdW is close kin to rev-vdW-DF2, so their agreement shows little. RPBE has no dispersion, so it binds large fragments too weakly, to the slab and to each other. A star marks what is adsorbed. Energies are electronic, with no zero-point energy unless they say so. PET-MAD ran with D3 dispersion. The slab is Pt48Si48, with its lowest 48 atoms held, in a cell of 1.58 nm² by 27.5 Å, with a dipole correction. Its k-mesh is 2×2 shifted for structures and 2×2 shifted for energies, which are extrapolated from a Gaussian smearing of 0.2 eV. Each energy had a search for lower electronic states. rev-vdW-DF2's also tested for a magnet, and the other methods have spin only where it found one. In a bond or a structure the slab's atoms are marked (s) and the layer's (l), and z is from the slab's highest atom under the layer alone. Atoms count as bonded within 1.22 times the sum of their covalent radii plus 0.1 Å, and hollows of different stacking aren't told apart. Wavenumbers are with the slab held still, so by the reduced mass the stretch of a bond to one of its atoms is too low, by up to about half where that atom is much the lighter. The layer is held still too, so the stretch of a heavy atom's bond to one of its light atoms can be several times too low. The layer's copies are spectators, and whatever the equation names is added to them. Every structure has that same count, which stay whole on the slab but are arranged anew, and its energy is taken against the layer alone, as its own search arranged it, which needn't be the lowest way. What is added can squeeze the spectators into the rest of a small cell, which can cost more than on a wide face at this coverage. Only a metal atom that is added, bare or in a complex, may bond to spectators, and not if one of its ligands is their like. Any other bond to one counts as another species, and so as another step. Whether such a layer would form, or last at a process's temperature, isn't tested here.", "the_layer_alone_in_rev-vdW-DF2": {"copies_by_their_bonds": {"P to 1 Pt": 3, "P to 1 Si": 2, "P to 2 Si": 2}}, "known_errors": ["Against 9 binding energies of H, O and small molecules on Ru, Rh and Ir, derived from measurements, the mean absolute error was 0.33 eV (29% of the mean size) in rev-vdW-DF2, 0.49 (43%) in r²SCAN+rVV10, 0.33 (29%) in optB88-vdW and 0.29 (25%) in RPBE. In rev-vdW-DF2, all of them were too strong. RPBE's error is mostly that of NH₃ and two alkanes, which it binds too weakly or not at all. In rev-vdW-DF2, 7 differences between them of over 0.2 eV (0.61 on average) were 25% off, and 100% had the right sign. So rev-vdW-DF2 missed our pass mark (0.2 eV and 25%, with differences under 50% off and 85% right in sign). Trends between faces are barely tested. No measured case had a halogen, a precursor or a large ligand, or was on Mo or a compound.", "That check is of clean faces. Among spectators only two values were checked, water's binding among O on Ru and CO's barrier to burning among O on Rh (with 0.44 of a layer, against the measured 0.5), and the mean absolute error was 0.18 eV (20% of the mean size) in rev-vdW-DF2, 0.33 (37%) in r²SCAN+rVV10, 0.18 (21%) in optB88-vdW and 0.27 (30%) in RPBE. These are too few for a pass.", "A lower arrangement may exist. A fragment that is no step's reactant has seldom had such a start.", "Of 161 random states and tops on covered faces, a search twice as long from another seed found one lower by over 0.1 eV for 29 (18%), by 1.12 eV at most, and only a higher one for 25. It found one for 1 of the 2 that had none.", "In 14 random cases with no spin in the narrower cells, VASP's r²SCAN+rVV10 gave the saddles' heights over their two ends within 0.008 eV of this program's on average (1.0% of their mean size), and 0.04 eV at worst."], "search": "The learned potential PET-MAD relaxed 56 starts, and then 32 changes to the lowest. The starts brought the free molecule down onto the layer or into a hole in it, or took its poses from the clean face, so a lower form may lie behind a barrier. Some were set aside, as a spectator rose out of contact with the slab (10 starts); a spectator broke up (3 starts). Another learned potential relaxed the lowest again. DFT relaxed 6 of the proposed structures.", "reaction": "Si2H6(g) → Si2H6*", "its_energy_eV": {"covered": {"rev-vdW-DF2": -0.23, "r²SCAN+rVV10": -0.26, "optB88-vdW": -0.37, "RPBE": 0.19, "range": "0.56 eV, 213% of their mean size (0.14 eV without RPBE)", "signs": "differ, but only by RPBE's"}, "clean": {"rev-vdW-DF2": -0.35, "r²SCAN+rVV10": -0.37, "optB88-vdW": -0.44, "RPBE": 0.22}}, "rise_from_the_clean_face_eV": {"rev-vdW-DF2": 0.11, "r²SCAN+rVV10": 0.11, "optB88-vdW": 0.07, "RPBE": -0.03, "range": "0.14 eV, of values near zero (0.04 eV without RPBE)", "signs": "too near zero to tell"}, "in_rev-vdW-DF2": {"bonded": "it lies clear of the slab", "bonded_on_the_clean_face": "no bond to the slab", "bonds_to_the_slab_Å": "none, and the nearest contact is 4.02 Å", "own_bonds_Å": {"Si1–H2": 1.5, "Si1–H3": 1.5, "Si1–H4": 1.49, "Si1–Si5": 2.34, "Si5–H6": 1.49, "Si5–H7": 1.49, "Si5–H8": 1.49}, "bader_charge_e": 0.04, "bader_charges_e": {"Si1": 1.93, "H2": -0.64, "H3": -0.65, "H4": -0.63, "Si5": 1.95, "H6": -0.64, "H7": -0.64, "H8": -0.64}, "work_function_eV": {"the_layer_alone": 5.33, "with_it": 5.3}, "wavenumbers_cm-1": "32 41 47 53 70 145 209 362 372 419 611 616 817 889 910 917 926 937 2142 2147 2151 2158 2166 2175", "to_the_nearest_spectators_Å": ["Si1–F(l) 3.47", "Si5–F(l) 3.51", "Si1–F(l) 3.56"], "structure_Å": "Si1 0.00 0.00 4.71; H2 -0.18 -0.06 3.23; H3 -1.18 -0.67 5.34; H4 1.24 -0.75 5.07; Si5 0.14 2.23 5.41; H6 1.23 2.94 4.68; H7 0.42 2.30 6.87; H8 -1.15 2.94 5.14; F(l) 2.11 0.97 2.13; F(l) -0.63 4.11 2.55; F(l) -2.76 0.98 2.69"}, "run_times": ["a search for a fragment's layers with the learned potential PET-MAD (144 atoms): 4,446 s on 16 vCPUs (AMD EPYC).", "anneals by molecular dynamics, and relaxations with a learned potential, and not DFT (124 atoms): 162 s on one shared H100.", "relaxations with a learned potential, and not DFT, 2 runs (124 to 132 atoms): 2 s each on one shared H100.", "rev-vdW-DF2 relaxation of a slab in our DFT code, 11 runs (124 to 132 atoms): 175 to 1,454 s each on 16 vCPUs (AMD EPYC, Intel Xeon).", "rev-vdW-DF2 single point on a slab in our DFT code, with a search for lower electronic states, 6 runs (124 to 132 atoms): 38 to 520 s each on 16 vCPUs (AMD EPYC, Intel Xeon).", "a search for a fragment's poses with the learned potential PET-MAD (104 atoms): 205 s on 16 vCPUs (AMD EPYC).", "a search for a fragment's poses among spectators with the learned potential PET-MAD (132 atoms): 1,505 s on 16 vCPUs (Intel Xeon).", "r²SCAN+rVV10 single point on a slab in our DFT code, with a search for lower electronic states, 3 runs (124 to 132 atoms): 273 to 622 s each on 16 vCPUs (AMD EPYC, Intel Xeon).", "optB88-vdW single point on a slab in our DFT code, with a search for lower electronic states, 3 runs (124 to 132 atoms): 49 to 120 s each on 16 vCPUs (AMD EPYC, Intel Xeon).", "RPBE single point on a slab in our DFT code, with a search for lower electronic states, 3 runs (124 to 132 atoms): 39 to 132 s each on 16 vCPUs (AMD EPYC, Intel Xeon).", "rev-vdW-DF2 force constants of an adsorbate by finite differences in our DFT code, 2 runs (132 atoms): 528 to 1,623 s each on 16 vCPUs (AMD EPYC, Intel Xeon)."]}